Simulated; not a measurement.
{"series": "Capture at the (-2/-3) level of Bi on a cation's site, in several hosts", "what_changes": "the host", "about": "These values are gathered from the members' own records, and the series may have further members that aren't given here. A pair of members is compared in the methods that have both. The methods disagree on it if two put it in opposite orders, each by more than any stated margin, and it's otherwise too close to tell if one is within that margin. Signs are counted likewise. A percentage is null where the mean size is within the margin. Agreement between methods doesn't show that they're right.", "quantities": [{"quantity": "the level above the valence band, in eV", "methods_and_checks": ["DFT, in supercells of 120 to 224 sites, with the screened hybrid HSE06, r²SCAN with 1/ε∞ of exact exchange (DD-r²SCAN), the middle-range hybrid HISS and plain r²SCAN. Each has its own band edges and its own curves, along the line between the two charges' minima. A small v is a vacancy. HSE06's levels passed their lab check, missing 55 measured ones, mostly in Si, Ge and GaN, by 0.13 eV on average (10% of the gap), while HISS's and r²SCAN's failed it. HSE06's differences within a host missed by 0.14 eV, nearly their own mean size, its only three in oxides were about 0.4 eV too shallow, and no gate oxide or silicon nitride was checked."], "members": [{"member": "Bi_Y in bixbyite Y₂O₃", "note": "It lies on site 2 of Y's 2 kinds (6 O at a mean 2.28 Å in the crystal). -3 is never the stable charge. Its own record has further notes. It's outside the gap in HSE06 and r²SCAN.", "HSE06": 5.68, "DD-r²SCAN": 6.38, "HISS": 6.38, "r²SCAN": 4.89}, {"member": "Bi_Si in β-Si₃N₄", "note": "Its own record has further notes. In Bi_Si(-2), Bi has left its site. In Bi_Si(-3), Bi has left its site.", "HSE06": 5.1, "DD-r²SCAN": 5.82, "HISS": 5.76, "r²SCAN": 4.56}, {"member": "Bi_Si in orthorhombic Si₂N₂O", "note": "-2 is never the stable charge. Its own record has further notes. In Bi_Si(-2), Bi has left its site. Its -3 is a form that was reached from a neighbouring charge, 0.55 eV (8% of the gap) under the search's, and other members may have such a form uncounted. The search for starts, in HSE06 or r²SCAN, met a state well under its own lowest Bi_Si(-3), at this charge or another, in which the host had rearranged further or another defect had formed. That state wasn't taken as a start.", "HSE06": 5.23, "DD-r²SCAN": 6.39, "HISS": 5.96, "r²SCAN": 4.66}], "agreement": {"margin": 0.03, "all methods": {"on_each_member's_sign": {"agree": 3, "disagree": 0}, "on_each_pair's_order": {"agree": 2, "disagree": 0, "too_close_to_tell": 1}}, "DD-r²SCAN against HSE06": {"on_each_member's_sign": {"agree": 3, "disagree": 0}, "on_each_pair's_order": {"agree": 2, "disagree": 0, "too_close_to_tell": 1}, "mean_difference": 0.86, "mean_absolute_difference_as_percent_of_the_mean_size": 16.1, "mean_absolute_difference_in_changes_between_members_as_percent_of_their_mean_size": 79.3}, "HISS against HSE06": {"on_each_member's_sign": {"agree": 3, "disagree": 0}, "on_each_pair's_order": {"agree": 3, "disagree": 0}, "mean_difference": 0.697, "mean_absolute_difference_as_percent_of_the_mean_size": 13.1, "mean_absolute_difference_in_changes_between_members_as_percent_of_their_mean_size": 12.1}, "r²SCAN against HSE06": {"on_each_member's_sign": {"agree": 3, "disagree": 0}, "on_each_pair's_order": {"agree": 3, "disagree": 0}, "mean_difference": -0.633, "mean_absolute_difference_as_percent_of_the_mean_size": 11.9, "mean_absolute_difference_in_changes_between_members_as_percent_of_their_mean_size": 43.1}}}, {"quantity": "the mean of the two charges' relaxation energies, in eV", "methods_and_checks": ["DFT, in supercells of 120 to 224 sites, with the screened hybrid HSE06, r²SCAN with 1/ε∞ of exact exchange (DD-r²SCAN), the middle-range hybrid HISS and plain r²SCAN. Each has its own band edges and its own curves, along the line between the two charges' minima. A small v is a vacancy. These missed their lab check: 20 in HSE06, mostly in GaN, were too large by 0.17 eV on average (53% of their mean), as an offset and not a factor, though changes within a host were good to 28%."], "members": [{"member": "Bi_Y in bixbyite Y₂O₃", "note": "It lies on site 2 of Y's 2 kinds (6 O at a mean 2.28 Å in the crystal). -3 is never the stable charge. Its own record has further notes. HSE06's, DD-r²SCAN's, HISS's and r²SCAN's rest on an extended curve.", "HSE06": 1.42, "DD-r²SCAN": 1.52, "HISS": 1.48, "r²SCAN": 1.35}, {"member": "Bi_Si in β-Si₃N₄", "note": "Its own record has further notes. In Bi_Si(-2), Bi has left its site. In Bi_Si(-3), Bi has left its site.", "HSE06": 1.18, "DD-r²SCAN": 1.22, "HISS": 1.24, "r²SCAN": 1.14}, {"member": "Bi_Si in orthorhombic Si₂N₂O", "note": "-2 is never the stable charge. Its own record has further notes. In Bi_Si(-2), Bi has left its site. Its -3 is a form that was reached from a neighbouring charge, 0.55 eV (8% of the gap) under the search's, and other members may have such a form uncounted.", "HSE06": 1.51, "DD-r²SCAN": 1.55, "HISS": 1.57, "r²SCAN": 1.45}], "agreement": {"margin": 0.03, "all methods": {"on_each_member's_sign": {"agree": 3, "disagree": 0}, "on_each_pair's_order": {"agree": 2, "disagree": 0, "too_close_to_tell": 1}}, "DD-r²SCAN against HSE06": {"on_each_member's_sign": {"agree": 3, "disagree": 0}, "on_each_pair's_order": {"agree": 2, "disagree": 0, "too_close_to_tell": 1}, "mean_difference": 0.06, "mean_absolute_difference_as_percent_of_the_mean_size": 4.4, "mean_absolute_difference_in_changes_between_members_as_percent_of_their_mean_size": 18.2}, "HISS against HSE06": {"on_each_member's_sign": {"agree": 3, "disagree": 0}, "on_each_pair's_order": {"agree": 3, "disagree": 0}, "mean_difference": 0.06, "mean_absolute_difference_as_percent_of_the_mean_size": 4.4, "mean_absolute_difference_in_changes_between_members_as_percent_of_their_mean_size": 0.0}, "r²SCAN against HSE06": {"on_each_member's_sign": {"agree": 3, "disagree": 0}, "on_each_pair's_order": {"agree": 3, "disagree": 0}, "mean_difference": -0.0567, "mean_absolute_difference_as_percent_of_the_mean_size": 4.1, "mean_absolute_difference_in_changes_between_members_as_percent_of_their_mean_size": 9.1}}}, {"quantity": "the classical barrier to capturing an electron, in eV, where the level is in the gap and the curves give one under 2.5", "methods_and_checks": ["DFT, in supercells of 120 to 224 sites, with the screened hybrid HSE06, r²SCAN with 1/ε∞ of exact exchange (DD-r²SCAN), the middle-range hybrid HISS and plain r²SCAN. Each has its own band edges and its own curves, along the line between the two charges' minima. A small v is a vacancy. These missed their lab check: half of 16 in HSE06 were 0.12 to 2.3 eV where the measured activation energy is under 0.09, so a high one doesn't show that the real capture is slow."], "members": [{"member": "Bi_Y in bixbyite Y₂O₃", "note": "It lies on site 2 of Y's 2 kinds (6 O at a mean 2.28 Å in the crystal). -3 is never the stable charge. Its own record has further notes."}, {"member": "Bi_Si in β-Si₃N₄", "note": "Its own record has further notes. In Bi_Si(-2), Bi has left its site. In Bi_Si(-3), Bi has left its site.", "HSE06": 0.05, "DD-r²SCAN": 0.02, "HISS": 0.01}, {"member": "Bi_Si in orthorhombic Si₂N₂O", "note": "-2 is never the stable charge. Its own record has further notes. In Bi_Si(-2), Bi has left its site. Its -3 is a form that was reached from a neighbouring charge, 0.55 eV (8% of the gap) under the search's, and other members may have such a form uncounted.", "DD-r²SCAN": 0.02}]}]}